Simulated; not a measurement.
{"formula": "ErNi4As2", "space_group": "P4_2/mnm", "property": "Bader charges", "method": {"name": "r²SCAN, with Bader's analysis of the density", "program": "our DFT code", "known_error": "In our tests on ten compounds of lanthanides with 4f in the core, our DFT code's charge on the lanthanide was 0.03 to 0.08 e higher than VASP's, and no other element's differed by more."}, "notes": ["A Bader charge is not an oxidation state: in a salt it's usually smaller, and in an alloy it also counts how the atoms share the space.", "Our own script averages the atoms' charges, and gives any maximum of the density on a bond between two like atoms of a non-metal or metalloid to those atoms.", "Electrons between the atoms, as in an electride, count as an atom's unless the density has a maximum there.", "The remaining notes are on the crystal's structure and ground state.", "Er is calculated as trivalent, with its 4f electrons held in the core, so their moment and levels are left out. Its PAW file is pslibrary's, regenerated with an added f projector that was set by agreement with VASP."], "structure": {"cell": {"a": 7.169, "c": 3.726}, "sites": [["Er", "2a", 0, 0, 0], ["Ni", "8i", 0.1544, 0.5879, 0], ["As", "4f", 0.2819, 0.2819, 0]], "relaxed_in": "r²SCAN", "starting_structure": "a measured one from the Crystallography Open Database"}, "values": {"mean_charges_e": {"Er": 1.65, "Ni": -0.05, "As": -0.72}, "mean_basin_volumes_Å3": {"Er": 14.4, "Ni": 11.8, "As": 17.1}}, "ground_state": {"method": "r²SCAN", "program": "our DFT code", "energy_above_hull_meV_per_atom": 0, "magnetic_order_without_4f_moments": "none"}, "run_times": {"this_property": ["Our DFT code, r²SCAN single point with Bader charges (14 atoms, 448 k-points): 54 s on 4 vCPUs (AMD EPYC)."]}}